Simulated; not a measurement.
{"formula": "Nb2Ru3Al", "space_group": "Cmmm", "property": "optical response and colour of a metal", "method": {"name": "r²SCAN", "program": "dft", "known_error": "In our tests on 21 metals, its reflectance near 633 nm missed the measured one by 4 percentage points in the median, but by 19 to 28 in copper, TiN and AuAl₂, and in an earlier test by 38 in VN."}, "notes": ["The spectrum is that of independent particles, without local fields or spin–orbit coupling. The free electrons' damping isn't calculated, but taken as 0.1 eV. The transitions between bands are smeared by 0.1 eV, and their lifetimes, which would smooth peaks and dips, are left out.", "A reflectance is a flat surface's at normal incidence, and the colour is that of its mirror reflection in daylight. They and ε are means over polarisations. The film is free-standing and has that mean ε, and the sunlight is AM1.5G. The sphere is far smaller than the wavelength, and a value for a range is a mean over photon energy.", "The lowest plasmon is taken as the first energy at which ε₁ rises through zero with an ε₂ under 2, or under 5 if that zero is sharp. The strongest peak of energy loss can lie far higher. Over 8 eV ε₁ often grazes zero, so the plasmon can be many eV wide, and another zero could have counted. Its energy hasn't been tested against measurement."], "structure": {"cell": {"a": 4.365, "b": 13.218, "c": 3.11}, "sites": [["Nb", "4i", 0, 0.3364, 0], ["Ru", "2c", 0.5, 0, 0.5], ["Ru", "4j", 0, 0.1635, 0.5], ["Al", "2a", 0, 0, 0]], "relaxed_in": "r²SCAN", "starting_structure": "a calculated one from the Alexandria database"}, "values": {"unscreened_plasma_energy_of_free_electrons_eV": 3.78, "least_unscreened_plasma_energy_over_polarisations_eV": 2.12, "polarisation_of_plasmon_and_onset": "along c", "lowest_plasmon_eV": 16.0, "interband_onset_eV": null, "reflectance_percent": {"450 nm": 58, "550 nm": 56, "633 nm": 52, "650 nm": 52}, "permittivity_at_633_nm": {"ε1": 18, "ε2": 25}, "interband_ε2": {"0.5 eV": 42, "0.75 eV": 31, "1 eV": 27, "1.25 eV": 25, "1.5 eV": 27, "2 eV": 25, "3 eV": 30, "5 eV": 14}, "colour_CIELAB": {"L*": 79, "a*": -3, "b*": -3, "C*": 4}, "sunlight_absorbed_by_an_opaque_piece_percent": 44, "daylight_through_a_10_nm_film_percent": 13, "width_of_hyperbolic_range_eV": 0.0, "absorption_of_a_small_sphere_in_water_um2_per_um3": {"400 to 700 nm": 6.8, "700 to 1350 nm": 3.5}, "mean_interband_ε2_from_800_to_2500_nm": 29}, "ground_state": {"method": "r²SCAN", "program": "dft", "energy_above_hull_meV_per_atom": 86, "magnetic_order": "none"}, "notes_on_the_results": {"notes": ["The free electrons' plasma energy is 3.78 eV (4.0 along a, 2.1 along b and 4.7 along c). The plasmon is given for light polarised along c, where the crystal conducts best. That polarisation's ε₁ first rises through zero at 0.83 eV, but with an ε₂ of 38 that is too damped to count as a plasmon. The lowest zero that is sharp, or has little loss, is the plasmon at 16.00 eV.", "Up to 8 eV, the mean ε₂ of the transitions between bands has a local peak of 35 at 2.5 eV. For light polarised along c, the ε₂ of the transitions between bands is already over 1 at 0.3 eV, the lowest energy that is looked at, so no onset is given. A clear window, in which it stays under 1 just above the plasmon, is looked for only where the plasmon lies under 5 eV.", "At 633 nm, depending on the polarisation, it reflects 56% along a, 53% along b and 49% along c, a contrast of 7 points.", "The absorption of a small sphere of it in water has no strong, clear peak between 0.5 and 5 eV, but rises to 36 μm² per μm³ by 5 eV. The sphere's plasmon needs ε₁ near −3.5 and a small ε₂.", "From 0.3 eV, the lowest energy that is looked at, to 0.82 eV, ε₁ is negative for one polarisation and positive for another, and that is the widest of several such stretches. But to count as hyperbolic it has to be larger in size than ε₂ in both, and no such range is 0.05 eV wide. Within that stretch it comes nearest at 0.41 eV, where ε is −61 + 64i along a, 23 + 61i along b and −79 + 74i along c."]}, "run_times": {"this_property": ["r²SCAN single point with independent-particle optics (6 atoms, 640 k-points, 160-point k-mesh for the optics, 94 bands, k·p interpolation between the k-points): 1.9 min on 4 vCPUs (Intel Xeon)."]}}